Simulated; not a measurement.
{"formula": "CsRbTlSb", "space_group": "Imm2", "property": "electric field gradients and quadrupole couplings", "method": {"name": "r²SCAN+rVV10", "program": "dft", "known_error": "In our tests on 74 crystals, 83 quadrupole couplings of various elements lay typically 10% from the measured ones, and within 25% four times in five, though small ones can be far off."}, "notes": ["The gradients are for atoms at rest. Vzz is the tensor's principal value of largest size. A coupling is the size of eQVzz/h, for the isotope's tabulated quadrupole moment Q (Stone, IAEA, INDC(NDS)-0833, 2021).", "Spin–orbit coupling is left out, which can move the gradients at and beside Tl and Sb. In our tests it moved some heavy elements' by next to nothing, and Bi's in Bi₂Se₃ by over half.", "We haven't compared a gradient at Tl with measurement, so the known error doesn't cover it.", "The remaining notes are on the crystal's structure and ground state.", "With spin–orbit coupling a gap in r²SCAN+rVV10 is usually too narrow, so it needn't be nearer the real one than the gap without."], "caution": "The crystal's structure or ground state is in some doubt; see the notes after the results.", "structure": {"cell": {"a": 4.642, "b": 6.195, "c": 11.689}, "sites": [["Cs", "2a", 0, 0, 0], ["Rb", "2b", 0, 0.5, 0.1875], ["Tl", "2b", 0, 0.5, 0.767], ["Sb", "2a", 0, 0, 0.4279]], "relaxed_in": "r²SCAN+rVV10", "starting_structure": "a calculated one from the Alexandria database"}, "values": {"sites": {"Cs": {"Vzz_1e21_V_per_m2": 8.05, "asymmetry": 0.15, "isotope": "133Cs", "quadrupole_coupling_size_MHz": 0.668, "highest_NQR_line_MHz": 0.143}, "Rb": {"Vzz_1e21_V_per_m2": -1.54, "asymmetry": 0.4, "isotope": "87Rb", "quadrupole_coupling_size_MHz": 4.99, "highest_NQR_line_MHz": 2.56}, "Tl": {"Vzz_1e21_V_per_m2": 56.3, "asymmetry": 0.12}, "Sb": {"Vzz_1e21_V_per_m2": 0.53, "asymmetry": 0.75, "Vzz_axis": "along c", "isotope": "121Sb", "quadrupole_coupling_size_MHz": 7.01, "highest_NQR_line_MHz": 1.93}}}, "ground_state": {"method": "r²SCAN+rVV10", "program": "dft", "energy_above_hull_meV_per_atom": 11, "magnetic_order": "none"}, "notes_on_the_results": {"notes": ["By Löwdin's projections, Sb's p orbital along the axis of Vzz holds 1.30 electrons, and the two across it 1.24 each on average. These counts move charge from anions to cations, so they compare only between sites with like neighbours, and to about 0.03 electron. In our tests an imbalance of under 0.2 electron followed the gradient poorly.", "The remaining notes are on the crystal's structure and ground state.", "In r²SCAN+rVV10, a gap as narrow as this crystal's is often half the real one, or less.", "Spin–orbit coupling takes the ground state's density of states at the Fermi level from 0.00 to 0.07 per eV per atom."]}, "run_times": {"this_property": ["r²SCAN+rVV10 single point with electric field gradients (4 atoms, 240 k-points): 19 s on 4 vCPUs (Intel Xeon).", "r²SCAN+rVV10 single point (4 atoms, 240 k-points): 24 s on 4 vCPUs (Intel Xeon).", "Together these used 2.9 vCPU-minutes."]}}